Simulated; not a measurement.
{"formula": "RhAs2", "space_group": "P2_1/c", "property": "Raman spectrum", "method": {"name": "harmonic modes at Γ, from force constants, Born charges and Raman tensors by perturbation theory in r²SCAN, with Placzek's formula for a powder's areas at 532 nm and 300 K, off resonance", "program": "Our DFT code, with our own scripts for the modes, their symmetries and their areas", "known_error": "In our tests on 40 insulators, half of 110 measured Raman lines were met within 1.4%, and nine in ten within 7%."}, "notes": ["Strongest means of largest area. Widths aren't calculated, and a narrow line may stand taller.", "Only a few kinds of bond are examined in naming a mode's motion, so it may also stretch others."], "caution": "Some of these results are doubtful; see the notes after them.", "values": {"lines_allowed_by_symmetry": 18, "strongest_line_cm-1": null, "strongest_line_percent_of_area": null, "strongest_line_efficiency_1e-9_per_cm_per_sr": null, "total_efficiency_1e-9_per_cm_per_sr": null, "lines": [{"frequency_cm-1": 103, "symmetry": "Bg", "area_percent_of_strongest": null, "kinetic_energy_and_motion": "As 74%, Rh 26%"}, {"frequency_cm-1": 104, "symmetry": "Ag", "area_percent_of_strongest": null, "kinetic_energy_and_motion": "As 76%, Rh 24%"}, {"frequency_cm-1": 132, "symmetry": "Bg", "area_percent_of_strongest": null, "kinetic_energy_and_motion": "As 59%, Rh 41%"}, {"frequency_cm-1": 135, "symmetry": "Ag", "area_percent_of_strongest": null, "kinetic_energy_and_motion": "As 60%, Rh 40%"}, {"frequency_cm-1": 166, "symmetry": "Ag", "area_percent_of_strongest": null, "kinetic_energy_and_motion": "As 99%"}, {"frequency_cm-1": 178, "symmetry": "Bg", "area_percent_of_strongest": null, "kinetic_energy_and_motion": "As 97%"}, {"frequency_cm-1": 185, "symmetry": "Ag", "area_percent_of_strongest": null, "kinetic_energy_and_motion": "As 68%, Rh 32%"}, {"frequency_cm-1": 188, "symmetry": "Bg", "area_percent_of_strongest": null, "kinetic_energy_and_motion": "As 73%, Rh 27%"}, {"frequency_cm-1": 218, "symmetry": "Ag", "area_percent_of_strongest": null, "kinetic_energy_and_motion": "Rh 79%, As 21%; stretches Rh–As"}, {"frequency_cm-1": 223, "symmetry": "Bg", "area_percent_of_strongest": null, "kinetic_energy_and_motion": "Rh 81%, As 19%; stretches Rh–As"}, {"frequency_cm-1": 230, "symmetry": "Ag", "area_percent_of_strongest": null, "kinetic_energy_and_motion": "As 77%, Rh 23%; stretches Rh–As"}, {"frequency_cm-1": 238, "symmetry": "Bg", "area_percent_of_strongest": null, "kinetic_energy_and_motion": "Rh 59%, As 41%; stretches Rh–As"}, {"frequency_cm-1": 240, "symmetry": "Ag", "area_percent_of_strongest": null, "kinetic_energy_and_motion": "Rh 51%, As 49%; stretches Rh–As"}, {"frequency_cm-1": 251, "symmetry": "Bg", "area_percent_of_strongest": null, "kinetic_energy_and_motion": "Rh 53%, As 47%; stretches Rh–As"}, {"frequency_cm-1": 254, "symmetry": "Ag", "area_percent_of_strongest": null, "kinetic_energy_and_motion": "As 92%; stretches As–As"}, {"frequency_cm-1": 272, "symmetry": "Bg", "area_percent_of_strongest": null, "kinetic_energy_and_motion": "As 99%; stretches As–As"}, {"frequency_cm-1": 274, "symmetry": "Ag", "area_percent_of_strongest": null, "kinetic_energy_and_motion": "As 59%, Rh 41%; stretches Rh–As"}, {"frequency_cm-1": 295, "symmetry": "Bg", "area_percent_of_strongest": null, "kinetic_energy_and_motion": "As 92%; stretches Rh–As"}], "optical_modes_by_where_symmetry_allows_them": {"Raman": "9Ag + 9Bg", "infrared": "8Au + 7Bu"}, "mean_electronic_permittivity": 24.72}, "structure": {"cell": {"a": 6.092, "b": 6.106, "c": 6.178, "beta": 114.17}, "sites": [["Rh", "4e", 0.2278, 0.0009, 0.2114], ["As", "4e", 0.1614, 0.1291, 0.8182], ["As", "4e", 0.3434, 0.6274, 0.1311]], "relaxed_in": "r²SCAN", "starting_structure": "a calculated one from the Materials Project"}, "ground_state": {"method": "r²SCAN", "program": "our DFT code", "energy_above_hull_meV_per_atom": 0, "magnetic_order": "none"}, "notes_on_the_results": {"notes": ["In r²SCAN the least direct gap is only 0.54 eV, under our limit of 0.7 eV, below which a response of third order depends strongly on the gap, and may not be converged. So the lines' areas are unsettled, and nothing that rests on them counts as a value.", "By the unsettled areas, the line of largest area, at 240 cm⁻¹ and of symmetry Ag, has an efficiency of 19412 × 10⁻⁹ per cm and steradian, and 19% of the area of all the lines. Together, they have 101148 × 10⁻⁹ per cm and steradian.", "The line at 185 cm⁻¹ is 85% as strong as the strongest, so a small error could make them change places.", "In the vibration at 240 cm⁻¹, with the largest move of an atom taken as 0.1 Å, the first-order changes of length include −0.10 to +0.16 Å for Rh–As (2.42 to 2.52 Å long, and changing most at 2.52) and +0.02 Å for As–As (2.46 Å long).", "For the three strongest lines by the unsettled areas, the sites with at least 15% of the kinetic energy are: Rh (51%), As1 (27%) and As2 (23%) in the Ag line at 240 cm⁻¹; As2 (57%) and Rh (32%) in the Ag line at 185 cm⁻¹; Rh (59%) and As2 (29%) in the Bg line at 238 cm⁻¹. An element's sites are numbered in the structure's order.", "With a least direct gap of only 0.54 eV in r²SCAN, the Raman strengths are rough, and in our test a gap of 1.2 eV gave ZnO the wrong strongest line. They grow fast as a gap narrows, so any error in the gap shows in them, and a laser of 2.33 eV that is near the real gap, or above it, gives other strengths, by resonance.", "A separate calculation of its harmonic spectrum, by frozen waves, found no imaginary mode at its own wavevectors.", "The remaining notes are on the crystal's structure and ground state.", "An estimate puts this formula's other structure higher. It rests on a stored DFT result in ABINIT's r²SCAN, shifted by a fit to the scale of our DFT code's r²SCAN. Only the shift depends on a structure that a learned potential relaxed.", "In r²SCAN, a gap as narrow as this crystal's is often half the real one, or less."]}, "run_times": {"this_property": ["Our DFT code, r²SCAN DFPT Γ-point phonons, permittivity and Born charges with their ground state (12 atoms, 180 k-points, further k-points of its own for the field's response): 12 s on one H100 GPU.", "Our DFT code, r²SCAN DFPT Raman tensors and χ⁽²⁾ with their ground state (12 atoms, 4×4×4 k-mesh, 504-point k-mesh for the density and further k-points of its own for the field's response): 54 min on 16 vCPUs (Intel Xeon).", "Together these used 15 vCPU-hours and 12 s of an H100."]}}